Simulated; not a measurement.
{"formula": "CuGa2AsTe2", "space_group": "I-4m2", "property": "point defect", "of": {"defect": "N on Te's site"}, "method": {"name": "DD-RSH-CAM supercell at one k-point, with the atoms held where r²SCAN+rVV10 left them after a search in PBEsol, and corrected for its size", "program": "VASP 6.6.1, with our DFT code for the band gap and the permittivities, and pydefect 0.10.1 for the correction", "known_error": "Four deep acceptors' levels were 0.4 to 1.2 eV deeper than measured."}, "notes": ["Those differ slightly, which adds to the error of any difference between the runs, and can by itself fail a check.", "Charges from +1 to −1 were calculated, in a supercell of 54 atoms whose images lie 12.4 Å apart. There, at one mean-value k-point, away from Γ, VASP relaxed seven defect structures with PBEsol, and then, with r²SCAN+rVV10, the best at each charge that the defect held. A relaxation stops, often at its first step in the second functional, once it is predicted to gain under 4 meV more in the first or 8 meV in the second, and that gain is counted. One that runs out of steps may have up to 50 meV left. The size correction (after Kumagai and Oba) uses a static permittivity of 12.3 to 12.5 by axis, from our DFT code's perturbation theory with r²SCAN. That functional gives this crystal a direct gap of only 0.42 eV, so the permittivity is a rough one, from a coarse k-mesh that avoids the points of high symmetry.", "Only the nearest neighbours are listed, so longer bonds may be left out.", "A shallow level's depth isn't the hybrid's own, since the model takes its mass and permittivity from the study in r²SCAN.", "The remaining notes are on the crystal's structure and ground state.", "The ground state's two gaps alone don't show whether spin–orbit coupling has inverted the bands.", "r²SCAN+rVV10 puts Cu's and Ag's filled d levels too high, so such a compound's gap is typically 0.6 to 1.1 eV too narrow, and can close.", "With spin–orbit coupling a gap in r²SCAN+rVV10 is usually too narrow, unless the bands are inverted, so it needn't be nearer the real one than the gap without."], "caution": "Some of these results are doubtful; see the notes after them.", "structure": {"cell": {"a": 4.141, "c": 17.755}, "sites": [["Cu", "2a", 0, 0, 0], ["Ga", "4e", 0, 0, 0.3266], ["As", "2c", 0, 0.5, 0.25], ["Te", "4f", 0, 0.5, 0.582]], "relaxed_in": "r²SCAN+rVV10", "starting_structure": "a calculated one, made by putting other elements into a structure from the Materials Project or the Crystallography Open Database and relaxing it with the learned potential PET-OMat"}, "values": {"host_band_gap_eV": 1.17, "stable_charges": [0, -1], "transition_levels": [{"charges": "0/-1", "above_valence_band_eV": 0.03, "below_conduction_band_eV": 1.14, "kind": "shallow acceptor"}]}, "ground_state": {"method": "r²SCAN+rVV10", "program": "our DFT code", "energy_above_hull_meV_per_atom": 17, "magnetic_order": "none"}, "notes_on_the_results": {"notes": ["VASP then ran DD-RSH-CAM on two of the defect's structures and on the perfect cell, with the atoms held. Those are the states that were stable in r²SCAN or might become so, and the hybrid hasn't tested any other charge. The valence-band top is the perfect cell's highest level, moved by r²SCAN's step from its k-point to the true top, and the gap of 1.2 eV is DD-RSH-CAM's by our DFT code. These values leave out spin–orbit coupling, which narrows the ground state's gap by 0.15 eV. DD-RSH-CAM's share of exact exchange falls from 100% at short range to 8% at long range, which is the inverse of the crystal's electronic permittivity, and is half way between at 0.4 Å. In our tests DD-RSH-CAM gives Cu₂O its measured gap, but makes those of CuCl, CuBr and CuI 0.5 to 0.8 eV too wide.", "As the Fermi level rises through the gap, the defect's charge goes from 0 to −1. (0/−1) is shallow: no deeper state of its hole was found, and a hydrogen-like model with a calculated band mass of 0.39 free-electron masses binds it by roughly 0.034 eV. No positive state was found to be stable in the gap.", "Counting from the valence-band top, the study from r²SCAN+rVV10's energies, in HSE06's gap of 0.9 eV, has (0/−1) shallow, about 0.034 eV from the valence-band top by a hydrogen-like model.", "At a charge of −1, it has 2 Ga at 1.96 Å and 2 Cu at 1.98 Å, where Te had 2 Cu at 2.53 Å and 2 Ga at 2.63 Å, and lies 0.3 Å off the site, and 2 Cu atoms have moved 0.7 to 0.8 Å towards the defect's site.", "In DD-RSH-CAM some of the charge is in a band at a charge of 0, so that state is left out.", "At a charge of −1, DD-RSH-CAM leaves a force of 1.1 eV/Å, net of any in the perfect cell, on an atom, so that state might gain up to some tenths of an eV by relaxing.", "These further numbers aren't settled. A state at a charge of 0 isn't counted, since some of the charge is in a band. If it is counted, then by DD-RSH-CAM's own states, at 0 and −1, (0/−1) lies 0.08 eV above the valence-band top. The energy of so spread a hole depends on the cell. At its one k-point, the perfect crystal's highest filled level lies 0.18 eV below the valence-band top, and the hole gains up to 0.14 eV by exchange with itself."]}, "run_times": {"this_property": ["Our DFT code, r²SCAN DFPT permittivity and Born charges with their ground state (6 atoms, 243 k-points, 3,087-point k-mesh for the density and further k-points of its own for the field's response): 34 s on 16 vCPUs (AMD EPYC).", "Our DFT code, RPA@r²SCAN dielectric matrix at one q-point with its ground state (6 atoms, 9 k-points, 635 empty bands, 150 eV screening cutoff): 14 s on 16 vCPUs (AMD EPYC).", "Our DFT code, DD-RSH-CAM single point (6 atoms, 147 k-points): 67 s on 16 vCPUs (AMD EPYC).", "Our DFT code, DD-RSH-CAM's screened stand-in single point with band energies (6 atoms, 147 k-points, bands at 4 k-points): 2.1 min on 16 vCPUs (AMD EPYC).", "Our DFT code, r²SCAN single point, 2 runs (6 atoms): 8 s (64 k-points) and 9 s (243 k-points) on 4 vCPUs (AMD EPYC).", "Our DFT code, r²SCAN single point with band energies, 3 runs (6 atoms): from 9 s (147 k-points, bands at 4 k-points) to 16 s (144 k-points, bands at 87 k-points) on 4 vCPUs (AMD EPYC), summing to 38 s.", "Our DFT code, HSE06 single point with band energies (6 atoms, 147 k-points, bands at 4 k-points): 87 s on 16 vCPUs (AMD EPYC).", "Our DFT code, HSE06 single point (6 atoms, 147 k-points): 37 s on 16 vCPUs (AMD EPYC).", "Our DFT code, r²SCAN DFPT permittivity and Born charges with their ground state (6 atoms, 64 k-points): 4.2 min on 4 vCPUs (AMD EPYC).", "Our DFT code, r²SCAN DFPT Γ-point phonons with their ground state (6 atoms, 64 k-points): 18 min on 4 vCPUs (AMD EPYC).", "pydefect, finite-size charge corrections, 7 runs: 2 s each on 4 vCPUs, summing to 14 s.", "Its runs, timed or not, include those on the perfect crystal, and the semilocal search for the defect's structures."]}}